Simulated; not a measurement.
{"formula": "Na2Sc2RuO6", "space_group": "C2/m", "property": "effective masses", "method": {"name": "r²SCAN without spin–orbit coupling or phonons, as the bare bands' conductivity masses, averaged over each edge's carriers at 300 K", "program": "The DFT code and BoltzTraP2 26.3.1"}, "notes": ["A carrier's mass is the harmonic mean over directions.", "The distance to the next band is the least at one k-point, among the states within 0.1 eV of the edge.", "The masses are averaged over magnetic domains.", "The moments are held in their order, which a real crystal may have lost at 300 K. Another order, even of nearly the same energy, can halve or double a heavy mass.", "Values are capped at 50 mₑ. A heavier mass is only rough, and the interpolation's noise can make it far too light.", "The remaining notes are on the crystal's structure and ground state.", "r²SCAN can choose the wrong magnetic order, or give one to a crystal that really has none."], "caution": "Some of these results are doubtful; see the notes after them.", "structure": {"cell": {"a": 5.385, "b": 9.252, "c": 5.754, "beta": 107.53}, "sites": [["Na", "4g", 0, 0.162, 0], ["Sc", "4h", 0, 0.3371, 0.5], ["Ru", "2c", 0, 0, 0.5], ["O", "4i", 0.2573, 0, 0.3007], ["O", "8j", 0.2183, 0.1634, 0.6938]], "relaxed_in": "r²SCAN", "starting_structure": "a calculated one from the Alexandria database"}, "values": {"electron_mass_mₑ": 19, "electron_masses_by_direction_mₑ": {"at 8° from a": 12, "along b": 23, "at 8° from the normal to the ab plane": 37}, "electron_density_of_states_mass_mₑ": 12, "effective_density_of_conduction_states_at_300_K_per_cm3": 1e+21, "distance_to_the_next_conduction_band_of_its_spin_eV": 0.03, "hole_mass_mₑ": 27, "hole_masses_by_direction_mₑ": {"at 11° from the normal to the ab plane": 20, "along b": 20, "at 11° from a": "over 50"}, "hole_density_of_states_mass_mₑ": 18, "effective_density_of_valence_states_at_300_K_per_cm3": 1.9e+21, "distance_to_the_next_valence_band_of_its_spin_eV": 0.55}, "ground_state": {"method": "r²SCAN", "program": "dft", "energy_above_hull_meV_per_atom": 51, "magnetic_order": "antiferromagnetic"}, "notes_on_the_results": {"notes": ["Holes: 19.5 mₑ at 11° from the normal to the ab plane, 20.3 along b and 110 at 11° from a, with a harmonic mean of 27.5. Their density-of-states mass, with all bands and valleys, is 17.9 mₑ. At the edge's own wavevector, the next band of its spin lies 0.61 eV lower. Among the states within 0.1 eV of the edge, that vertical distance falls to about 0.55 eV.", "The gap of these bands, 0.73 eV, is well under HSE06's, 2.29, so their edges may be other states than the real ones, or have other shapes.", "The magnetic cell is twice as large as the crystal's primitive cell. That folds the bands, so the next band can be the same one, brought from another wavevector.", "The remaining notes are on the crystal's structure and ground state.", "In its magnetic order, a distortion shifts atoms by up to 0.05 Å, which is averaged out in the structure that is given.", "Without a U, the gap in r²SCAN of a compound with moments on an open d shell can be several times too narrow.", "The ground state leaves out spin–orbit coupling, which is strong on Ru, and can change or remove the moments, and with them the order and any gap."], "on_the_method": {"known_error": "We have no test on magnets or on bands as narrow as its electrons' and holes', whose masses depend strongly on the functional, and whose real carriers often hop as small polarons."}}, "run_times": {"this_property": ["r²SCAN single point with band energies, 5 runs (22 atoms, 144 k-points, spin-polarised): from 16 s (bands at 1 k-point) to 87 s (bands at 320 k-points) on 16 vCPUs, summing to 4.2 min.", "BoltzTraP2, band interpolation and Boltzmann transport (22 atoms, 6 bands, 297 irreducible k-points): 4 s on 4 vCPUs (AMD EPYC).", "Together these used 67 vCPU-minutes."]}}